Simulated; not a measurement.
{"fragment": "RhCl(CO)", "formula": "RhCOCl", "covered_by": "O*, 16 in the cell, or 15.0 a nm²", "face": "Rh(211)", "about": "Part of a network of reactions for the thermal atomic layer deposition of Rh on itself. The slab was cut from the crystal at rev-vdW-DF2's lattice (a = 3.811 Å), and is 8.4 Å thick, with its lowest 50% of atoms held. It has (111) terraces three atoms wide, between (100) steps. In rev-vdW-DF2's tests of this slab with Cl, CO and an adatom, a finer k-mesh than the energies' moved an energy of adsorption by up to 0.02 eV (1.3%), a wider cell (where the site was the same) by 0.006 eV (0.4%), and more held layers by 0.03 eV (1.7%), where the percentages are of those energies' mean size. The clean slab has no moment in rev-vdW-DF2, but r²SCAN+rVV10 has a magnetic state that is 2 meV an atom lower, which isn't used.", "method": "Plane-wave PAW DFT in our DFT code. rev-vdW-DF2 made the structures and vibrations, from starts that learned potentials proposed, and r²SCAN+rVV10, optB88-vdW and RPBE are single points on those structures. optB88-vdW is close kin to rev-vdW-DF2, so their agreement shows little. RPBE has no dispersion, so it binds large fragments too weakly, to the slab and to each other. A star marks what is adsorbed. Energies are electronic, with no zero-point energy unless they say so. PET-MAD ran with D3 dispersion. The slab is Rh72, with its lowest 36 atoms held, in a cell of 1.07 nm² by 25 Å, with a dipole correction. Its k-mesh is 2×2 shifted for structures and 3×3 for energies, which are extrapolated from a Gaussian smearing of 0.2 eV. Each energy had a search for lower electronic states. rev-vdW-DF2's also tested for a magnet, and the other methods have spin only where it found one. In a bond or a structure the slab's atoms are marked (s) and the layer's (l), and z is from the slab's highest atom under the layer alone. Atoms count as bonded within 1.22 times the sum of their covalent radii plus 0.1 Å, and hollows of different stacking aren't told apart. Wavenumbers are with the slab held still, so by the reduced mass the stretch of a bond to one of its atoms is too low, by up to about half where that atom is much the lighter. The layer is held still too, so the stretch of a heavy atom's bond to one of its light atoms can be several times too low. The layer's copies are spectators, and whatever the equation names is added to them. Every structure has that same count, which stay whole on the slab but are arranged anew, and its energy is taken against the layer alone, as its own search arranged it, which needn't be the lowest way. What is added can squeeze the spectators into the rest of a small cell, which can cost more than on a wide face at this coverage. Only a metal atom that is added, bare or in a complex, may bond to spectators, and not if one of its ligands is their like. Any other bond to one counts as another species, and so as another step. Whether such a layer would form, or last at a process's temperature, isn't tested here.", "the_layer_alone_in_rev-vdW-DF2": {"copies_by_their_bonds": {"O to 3 Rh": 10, "O to 2 Rh": 4, "O to 4 Rh": 2}}, "known_errors": ["Against 9 binding energies of H, O and small molecules on Ru, Rh and Ir, derived from measurements, the mean absolute error was 0.33 eV (29% of the mean size) in rev-vdW-DF2, 0.49 (43%) in r²SCAN+rVV10, 0.33 (29%) in optB88-vdW and 0.29 (25%) in RPBE. In rev-vdW-DF2, all of them were too strong. RPBE's error is mostly that of NH₃ and two alkanes, which it binds too weakly or not at all. In rev-vdW-DF2, 7 differences between them of over 0.2 eV (0.61 on average) were 25% off, and 100% had the right sign. So rev-vdW-DF2 missed our pass mark (0.2 eV and 25%, with differences under 50% off and 85% right in sign). Trends between faces are barely tested. No measured case had a halogen, a precursor or a large ligand, or was on Mo or a compound.", "In all 26 whole reactions that were checked against tabulated enthalpies (of metal halides, carbonyls and RuO₄), all four methods put the way from the gaseous precursor to the film too far uphill, by a mean 1.6 to 1.9 eV a molecule (47% to 57% of the mean size). Their spread doesn't show this error, and how it's shared among the steps is unknown.", "That check is of clean faces. Among spectators only two values were checked, water's binding among O on Ru and CO's barrier to burning among O on Rh (with 0.44 of a layer, against the measured 0.5), and the mean absolute error was 0.18 eV (20% of the mean size) in rev-vdW-DF2, 0.33 (37%) in r²SCAN+rVV10, 0.18 (21%) in optB88-vdW and 0.27 (30%) in RPBE. These are too few for a pass.", "A lower arrangement may exist. A fragment that is no step's reactant has seldom had such a start.", "Of 161 random states and tops on covered faces, a search twice as long from another seed found one lower by over 0.1 eV for 29 (18%), by 1.12 eV at most, and only a higher one for 25. It found one for 1 of the 2 that had none.", "In 14 random cases with no spin in the narrower cells, VASP's r²SCAN+rVV10 gave the saddles' heights over their two ends within 0.008 eV of this program's on average (1.0% of their mean size), and 0.04 eV at worst."], "search": "The learned potential PET-MAD relaxed 124 starts, and then 96 changes to the lowest. Some were set aside, as two spectators came within bonding distance (46 starts); one of the slab's atoms left its site (15 starts); a spectator rose out of contact with the slab (5 starts); it broke up (1 start); it bonded to a spectator (1 start). Another learned potential relaxed the lowest again. DFT relaxed 6 of the proposed structures. The given state is from one that was taken from the path of a step.", "reaction": "Rh(solid) + CH4(g) + H2O(g) + HCl(g) → RhCl(CO)* + 3.5 H2(g)", "its_energy_eV": {"covered": {"rev-vdW-DF2": 1.27, "r²SCAN+rVV10": 1.42, "optB88-vdW": 0.96, "RPBE": 1.91, "range": "0.95 eV, 68% of their mean size (0.46 eV without RPBE)", "signs": "agree"}, "clean": {"rev-vdW-DF2": -0.44, "r²SCAN+rVV10": -0.54, "optB88-vdW": -0.52, "RPBE": 0.43}}, "rise_from_the_clean_face_eV": {"rev-vdW-DF2": 1.71, "r²SCAN+rVV10": 1.95, "optB88-vdW": 1.48, "RPBE": 1.48, "range": "0.47 eV, 28% of their mean size (0.47 eV without RPBE)", "signs": "agree"}, "in_rev-vdW-DF2": {"bonded": "Rh to 2 Rh; Rh to a spectator's O (×4)", "bonded_on_the_clean_face": "Rh to 5 Rh; C to 1 Rh; Cl to 2 Rh", "bonds_to_the_slab_Å": {"Rh1–Rh(s)": [3.05, 3.13]}, "own_bonds_Å": {"Rh1–C2": 1.86, "C2–O3": 1.14, "Rh1–Cl4": 2.3}, "bader_charge_e": 0.98, "bader_charges_e": {"Rh1": 1.24, "C2": 1.12, "O3": -1.04, "Cl4": -0.34}, "work_function_eV": {"the_layer_alone": 6.7, "with_it": 6.82}, "wavenumbers_cm-1": "61 64 74 95 167 181 204 355 454 482 496 2088", "to_the_nearest_spectators_Å": ["Rh1–O(l) 2.02", "Rh1–O(l) 2.04", "Rh1–O(l) 2.10", "Rh1–O(l) 2.11"], "structure_Å": "Rh1 0.00 0.00 1.17; C2 1.09 -0.71 2.50; O3 1.74 -1.15 3.33; Cl4 -0.79 1.49 2.73; Rh(s) 0.64 1.80 -1.30; Rh(s) -1.01 -2.46 -0.32; O(l) 0.61 -1.36 -0.20; O(l) -1.53 -1.35 1.28; O(l) 1.59 1.04 0.28; O(l) -1.51 0.73 -0.11"}, "notes": ["RhCl(CO)* is bound differently on the clean face (Rh to 5 Rh; C to 1 Rh; Cl to 2 Rh), so the two faces' values are of unlike states."], "notes_on_the_results": {"doubts": ["RhCl(CO)*, with the layer, moves an atom of the slab by about 0.83 Å, so it doesn't simply lie on the face as that was cut."]}, "run_times": ["a search for a fragment's layers with the learned potential PET-MAD (97 atoms): 5,657 s on 16 vCPUs (AMD EPYC).", "anneals by molecular dynamics, and relaxations with a learned potential, and not DFT (88 atoms): 49 s on one shared H100.", "relaxations with a learned potential, and not DFT, 2 runs (88 to 92 atoms): 1 to 2 s each on one shared H100.", "rev-vdW-DF2 relaxation of a slab in our DFT code, 11 runs (88 to 92 atoms): 73 to 297 s each on 16 vCPUs (AMD EPYC, Intel Xeon).", "rev-vdW-DF2 single point on a slab in our DFT code, with a search for lower electronic states, 3 runs (88 to 92 atoms): 33 to 975 s each on 16 vCPUs (AMD EPYC, Intel Xeon).", "a search for a fragment's poses with the learned potential PET-MAD (76 atoms): 714 s on 16 vCPUs (AMD EPYC).", "a search for a fragment's poses among spectators with the learned potential PET-MAD (92 atoms): 803 s on 16 vCPUs (AMD EPYC).", "r²SCAN+rVV10 single point on a slab in our DFT code, with a search for lower electronic states, 2 runs (88 to 92 atoms): 194 to 369 s each on 16 vCPUs (AMD EPYC).", "optB88-vdW single point on a slab in our DFT code, with a search for lower electronic states, 2 runs (88 to 92 atoms): 50 to 75 s each on 16 vCPUs (AMD EPYC).", "RPBE single point on a slab in our DFT code, with a search for lower electronic states, 2 runs (88 to 92 atoms): 57 to 64 s each on 16 vCPUs (AMD EPYC).", "rev-vdW-DF2 force constants of an adsorbate by finite differences in our DFT code (92 atoms): 691 s on 16 vCPUs (Intel Xeon)."]}